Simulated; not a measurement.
{"guest": "S", "face": "Ni(100)", "about": "S in place of Ni, from the face inwards. That bears on whether it gathers at the face of a growing film of Ni, or is buried in it.", "method": "Plane-wave PAW DFT in VASP 6.6.1, with its usual datasets at 450 eV. rev-vdW-DF2 made the structures, from the proposals of the learned potential PET-MAD. RPBE, BEEF-vdW and r²SCAN+rVV10 are single points on those, with all lengths scaled to each one's own lattice. The face is an ideal one, in a small cell with no other defect, and energies are electronic unless they say otherwise. The slab is Ni63, 10.4 Å thick with its lowest 18 atoms held, in a cell of 0.55 nm² by 24 Å. Its k-mesh is 3×3 for structures and 5×5 for energies, which are extrapolated from a Gaussian smearing of 0.2 eV, and have a dipole correction. The slab is a ferromagnet in every run, and rev-vdW-DF2's nonlocal term has its form for spin. Against rev-vdW-DF2's, lengths are +1.8% in RPBE, +1.2% in BEEF-vdW, -0.6% in r²SCAN+rVV10. The guest is counted from H2S less H2, in the gas, and the atom that it replaces from ferromagnetic solid Ni.", "search": "One Ni atom was replaced in each of 4 of its planes. At each site, PET-MAD relaxed 32 starts up to 1.5 Å off the site, and DFT the lowest one or two that stayed within 2.4 Å of it and left the other atoms on theirs. Any structure in which whole planes of the film had slid was set aside, even if lower, since these values are for the unfaulted film. The guest may be lower between the atoms, on top of the face, or where a neighbour has filled the site, none of which is sought here, and nor is any barrier.", "known_errors": ["Our check against measurements, mostly quoted ones, had only lone atoms in pure metals, with no halogen and only two on a lattice site. It added the interstitials' zero-point energies. For the deepest H's energy against the enthalpy of solution in the bulk, in 14 cases (H), rev-vdW-DF2 was off by a mean 0.11 eV (24% of their mean size), and by 21% in the changes between them, which met our mark. The first figure is 42% in RPBE, 52% in BEEF-vdW and 23% in r²SCAN+rVV10. For the face's state against the deepest, beside the enthalpy of segregation, in 15 cases (C, S, Si and H), rev-vdW-DF2 was off by a mean 0.29 eV (23% of their mean size), and by 56% in the changes between them, which missed our mark. The first figure is 25% in RPBE, 25% in BEEF-vdW and 30% in r²SCAN+rVV10. Those on a lattice site were off by 0.70 eV (50%) and 0.75 eV (79%), against measurements that we had marked beforehand as weak.", "In random samples, the differences between a case's states and tops moved by a mean 0.01 eV (1% of their mean size) and at most 0.10 eV, in 174 cases, with two more k-points each way in rev-vdW-DF2. Lone atoms' formation energies then moved by a mean 0.01 eV (1% of their mean size) and at most 0.14 eV, in 171 cases. The Bader charges' grid wasn't tested.", "Our DFT code, a second code with its own datasets, differed on the energies between states and tops by a mean 0.02 eV (1% of their mean size) and at most 0.14 eV, in 122 cases, and in r²SCAN+rVV10 by a mean 0.02 eV (1% of their mean size) and at most 0.15 eV, in 122 cases. It didn't repeat the formation energies.", "On lattice sites, a larger slab moved those differences in rev-vdW-DF2 by a mean 0.11 eV (13% of their mean size) and at most 0.53 eV, in 18 cases, and the formation energies by a mean 0.09 eV (5% of their mean size) and at most 0.59 eV, in 20 cases.", "Between the atoms, a larger slab moved those differences in rev-vdW-DF2 by a mean 0.08 eV (4% of their mean size) and at most 0.37 eV, in 9 cases, and the formation energies by a mean 0.05 eV (4% of their mean size) and at most 0.20 eV, in 9 cases.", "With three times the starts, on the same potential, 1 of 119 states and 1 of 15 tops were new or over 0.05 eV lower."], "sites": [{"site_under_the_outermost_atoms_Å": 0.0, "the_guest_lies": "beside or over the vacancy, rather than in it", "formation_energy_eV": {"rev-vdW-DF2": -1.85, "RPBE": -1.38, "BEEF-vdW": -1.63, "r²SCAN+rVV10": -2.03, "range": "0.65 eV, 38% of their mean size", "signs": "agree"}, "energy_over_that_at_5.2_Å_eV": {"rev-vdW-DF2": -2.1, "RPBE": -2.29, "BEEF-vdW": -2.18, "r²SCAN+rVV10": -2.54, "range": "0.44 eV, 19% of their mean size", "signs": "agree"}, "in_rev-vdW-DF2": {"move_off_the_site_Å": 2.19, "height_over_the_clean_face's_outermost_atoms_Å": 1.26, "nearest_neighbours_Å": {"Ni": [2.13, 2.13, 2.14]}, "bader_charge_e": -0.43, "largest_move_of_a_film_atom_Å": 0.09, "change_of_the_cell's_moment_μB": -1.4, "it_and_its_neighbours_Å": "S 0.00 0.00 1.26; Ni 1.29 1.18 0.04; Ni -1.18 -1.29 0.04; Ni -1.25 1.25 0.05"}}, {"site_under_the_outermost_atoms_Å": 1.7, "the_guest_lies": "beside or over the vacancy, rather than in it", "formation_energy_eV": {"rev-vdW-DF2": 0.03, "RPBE": 0.56, "BEEF-vdW": 0.3, "r²SCAN+rVV10": 0.22, "range": "0.53 eV, 191% of their mean size", "signs": "too near zero to tell"}, "energy_over_that_at_5.2_Å_eV": {"rev-vdW-DF2": -0.22, "RPBE": -0.34, "BEEF-vdW": -0.25, "r²SCAN+rVV10": -0.29, "range": "0.12 eV, 44% of their mean size", "signs": "agree"}, "in_rev-vdW-DF2": {"move_off_the_site_Å": 1.21, "height_over_the_clean_face's_outermost_atoms_Å": -0.55, "nearest_neighbours_Å": {"Ni": [2.07, 2.11, 2.11, 2.13, 2.37, 2.38]}, "bader_charge_e": -0.49, "largest_move_of_a_film_atom_Å": 0.65, "change_of_the_cell's_moment_μB": -2.3, "it_and_its_neighbours_Å": "S 0.00 0.00 -0.55; Ni -1.29 1.29 0.43; Ni -1.14 -1.63 0.16; Ni 1.63 1.14 0.16; Ni 1.48 -1.47 -0.10; Ni -2.08 -0.27 -1.67; Ni 0.27 2.08 -1.67"}}, {"site_under_the_outermost_atoms_Å": 3.4, "the_guest_lies": "in the site", "formation_energy_eV": {"rev-vdW-DF2": 0.25, "RPBE": 0.92, "BEEF-vdW": 0.56, "r²SCAN+rVV10": 0.5, "range": "0.67 eV, 120% of their mean size", "signs": "agree"}, "energy_over_that_at_5.2_Å_eV": {"rev-vdW-DF2": 0.01, "RPBE": 0.02, "BEEF-vdW": 0.01, "r²SCAN+rVV10": -0.02, "range": "0.04 eV, of values near zero", "signs": "too near zero to tell"}, "in_rev-vdW-DF2": {"move_off_the_site_Å": 0.21, "height_over_the_clean_face's_outermost_atoms_Å": -3.61, "nearest_neighbours_Å": {"Ni": [2.29, 2.35, 2.36, 2.38, 2.39, 2.46, 2.53, 2.56, 2.6, 2.62, 2.66, 2.75]}, "bader_charge_e": -0.51, "largest_move_of_a_film_atom_Å": 0.06, "change_of_the_cell's_moment_μB": -1.6, "it_and_its_neighbours_Å": "S 0.00 0.00 -3.61; Ni -1.14 -1.17 -5.22; Ni -1.12 1.32 -5.20; Ni -2.35 0.08 -3.42; Ni 1.35 -1.16 -5.20; Ni 0.12 -2.38 -3.42; Ni 1.35 1.32 -5.19; Ni -1.11 -1.15 -1.65; Ni 0.12 2.55 -3.42; Ni 2.59 0.08 -3.42; Ni -1.11 1.33 -1.64; Ni 1.37 -1.15 -1.64; Ni 1.37 1.33 -1.64"}}, {"site_under_the_outermost_atoms_Å": 5.2, "the_guest_lies": "in the site", "formation_energy_eV": {"rev-vdW-DF2": 0.25, "RPBE": 0.91, "BEEF-vdW": 0.55, "r²SCAN+rVV10": 0.52, "range": "0.66 eV, 118% of their mean size", "signs": "agree"}, "in_rev-vdW-DF2": {"move_off_the_site_Å": 0.25, "height_over_the_clean_face's_outermost_atoms_Å": -5.16, "nearest_neighbours_Å": {"Ni": [2.31, 2.32, 2.33, 2.35, 2.46, 2.48, 2.5, 2.53, 2.64, 2.66, 2.67, 2.7]}, "bader_charge_e": -0.51, "largest_move_of_a_film_atom_Å": 0.05, "change_of_the_cell's_moment_μB": -1.4, "it_and_its_neighbours_Å": "S 0.00 0.00 -5.16; Ni 0.16 -2.30 -5.18; Ni -1.09 -1.07 -3.41; Ni -2.32 0.18 -5.18; Ni -1.08 -1.06 -6.95; Ni 1.40 -1.04 -3.43; Ni -1.07 1.43 -3.43; Ni 1.40 -1.04 -6.94; Ni -1.07 1.43 -6.94; Ni 2.64 0.20 -5.18; Ni 1.41 1.44 -3.42; Ni 0.17 2.66 -5.18; Ni 1.41 1.44 -6.95"}}], "doubts": ["Some of these results are doubtful; see the notes after them."], "notes_on_the_results": {"doubts": ["The state at 1.7 Å isn't the lowest that was found. A structure with the guest over 2.4 Å from the site lies 1.58 eV lower, in rev-vdW-DF2 on the structures' mesh, and such structures weren't sought for themselves."]}, "run_times": ["rev-vdW-DF2 single points on a crystal at several volumes in VASP (1 atoms): 356 s on 16 vCPUs (AMD EPYC).", "RPBE single points on a crystal at several volumes in VASP (1 atoms): 41 s on 16 vCPUs (AMD EPYC).", "BEEF-vdW single points on a crystal at several volumes in VASP (1 atoms): 380 s on 16 vCPUs (AMD EPYC).", "r²SCAN+rVV10 single points on a crystal at several volumes in VASP (1 atoms): 106 s on 16 vCPUs (AMD EPYC).", "a search with the learned potential PET-MAD, 5 runs (63 atoms): 71 to 107 s each on 16 vCPUs (AMD EPYC, Intel Xeon).", "rev-vdW-DF2 relaxation of a slab in VASP, with the learned potential PET-MAD choosing the steps, 8 runs (63 atoms): 2,729 to 6,500 s each on 16 vCPUs (AMD EPYC, Intel Xeon).", "rev-vdW-DF2 single point on a slab in VASP, with Bader's charges by critic2, 5 runs (63 atoms): 2,133 to 6,403 s each on 16 vCPUs (AMD EPYC).", "RPBE, BEEF-vdW and r²SCAN+rVV10 single points on a slab in VASP, 5 runs (63 atoms): 10,190 to 25,466 s each on 16 vCPUs (AMD EPYC, Intel Xeon).", "rev-vdW-DF2 relaxation of a molecule, and its single points in four functionals, in VASP, 2 runs (2 to 3 atoms): 132 to 206 s each on 16 vCPUs (AMD EPYC)."]}